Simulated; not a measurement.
{"formula": "BaNd2O4", "space_group": "Pnma", "property": "orbital make-up of the electronic states", "method": {"name": "r²SCAN, with Löwdin's projections of the states", "program": "our DFT code", "known_error": "In our tests on 61 crystals, our DFT code and VASP agreed within 0.05 eV on a centre and 1 point on a share nine times in ten, but another choice of orbitals often changes a share by 10 to 60% of itself, and typically moves a centre by 0.1 eV, or by 0.3 for an early metal's d and 0.7 for a metal's p."}, "notes": ["Our DFT code projects the states on free atoms' orbitals, made orthogonal by Löwdin's method, and our own script averages over energy, so counts and shares are approximate.", "A shell's centre is the mean energy of the middle 80% of its filled states, over all its element's atoms, and its marks are the means around their 10% and 90% points. Its count includes its share of the bonds, so a formally empty shell has one too.", "What a shell has below the lowest energy that is counted, as in the 2s bands of N, O and F, is left out, so its count can be short.", "Energies are from the valence-band top, and states are counted down to −12 eV, or −17 for Ba 5p. A shell may have gaps between its marks, so its centre is a mean and needn't be a level. Weight in a distant band can pull a mark far out, and the centre too.", "The shares of the highest filled and the lowest empty state are means over any states that are degenerate with them. Those within 0.3 eV can differ, since a flatter band nearby can outweigh that state.", "The rest of the states lies in shells that aren't named, such as most elements' outer s, or in no orbital, as between the atoms. Most metals' empty p shells aren't projected on, so their neighbours' counts and shares take in part of that weight.", "The empty d shell of Ba is projected on for the shares, and not for the counts.", "The d shells of Ba and Nd are wide enough to take in part of the neighbours' states, so their weight in the filled states can be too high.", "These states are calculated without spin–orbit coupling, which would split Ba 5p.", "The remaining notes are on the crystal's structure and ground state.", "Nd is calculated as trivalent, with its 4f electrons held in the core, so their moment and levels are left out. Its PAW file is pslibrary's, regenerated with an added f projector that was set by agreement with VASP.", "The gap in r²SCAN is usually too narrow, but the 4f levels that are left out, above all Pr's and Tb's, can really lie inside a wide gap, and make the real one narrower still."], "caution": "The crystal's structure or ground state is in some doubt; see the notes after the results.", "values": {"filled_shells": {"Ba 5p": {"electrons_per_atom": 5.9, "centre_eV": -10.81, "lower_mark_eV": -11.1, "upper_mark_eV": -10.0}, "Nd 5d": {"electrons_per_atom": 1.3, "centre_eV": -1.74, "lower_mark_eV": -2.4, "upper_mark_eV": -0.8}, "O 2p": {"electrons_per_atom": 5.0, "centre_eV": -1.16, "lower_mark_eV": -2.2, "upper_mark_eV": -0.3}}, "shares_within_0.3_eV_of_the_valence_band_top_percent": {"O 2p": 93, "Nd 5d": 2, "Ba 5d": 1, "the rest": 4}, "shares_within_0.3_eV_of_the_conduction_band_bottom_percent": {"Ba 5d": 46, "Nd 5d": 42, "O 2p": 9, "the rest": 4}, "shares_of_the_highest_filled_state_percent": {"O 2p": 96, "Nd 5d": 1, "the rest": 3}, "shares_of_the_lowest_empty_state_percent": {"Ba 5d": 47, "Nd 5d": 41, "O 2p": 8, "the rest": 4}}, "structure": {"cell": {"a": 10.631, "b": 3.617, "c": 12.523}, "sites": [["Ba", "4c", 0.2495, 0.25, 0.1473], ["Nd", "4c", 0.075, 0.25, 0.8874], ["Nd", "4c", 0.0811, 0.25, 0.389], ["O", "4c", 0.0705, 0.25, 0.5771], ["O", "4c", 0.2873, 0.25, 0.8284], ["O", "4c", 0.376, 0.25, 0.5179], ["O", "4c", 0.4869, 0.25, 0.2828]], "relaxed_in": "r²SCAN", "starting_structure": "a calculated one from the Materials Project"}, "ground_state": {"method": "r²SCAN", "program": "our DFT code", "energy_above_hull_meV_per_atom": 0, "magnetic_order_without_4f_moments": "none"}, "notes_on_the_results": {"notes": ["The highest energy at which Ba 5p holds most of the states is −10.23 eV, and the next band begins 7.60 eV above that.", "The remaining notes are on the crystal's structure and ground state.", "Learned potentials relaxed some other structures of this formula and put them higher, and DFT didn't calculate them, so one may still be lower."]}, "run_times": {"this_property": ["Our DFT code, r²SCAN single point with density of states, 2 runs (28 atoms, 63 k-points, 450-point k-mesh for the density of states): 68 s to 1.7 min each on 16 vCPUs (AMD EPYC).", "Of these, the runs added for the analysis of the shells (methods run: r²SCAN) used 18 vCPU-minutes.", "Of these, the runs added for the analysis of the band edges (methods run: r²SCAN) used 27 vCPU-minutes.", "A calculation may also rest on runs that weren't added for it."]}}